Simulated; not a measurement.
{"formula": "Ag2TeI4", "space_group": "I4/m", "property": "band gap", "method": {"name": "HSE06, without phonons or spin–orbit coupling, but for the values that name the coupling", "program": "dft", "known_error": "In our tests on 80 compounds of Cu or Ag, HSE06 missed the measured gap by 0.35 eV on average, and was usually too narrow."}, "notes": ["HSE06's band edges were sought on its k-mesh, at points where the ground state's bands lie at or near their edges, and where its own levels pointed to a narrower gap. So a place that symmetry doesn't fix is usually taken from those bands, and is only rough.", "The change that spin–orbit coupling makes to the gap is from HSE06 made self-consistent with it.", "Coordinates of k are in the reciprocal axes of the conventional cell."], "values": {"band_gap_eV": 2.31, "gap_type": "indirect", "valence_top_at": "zone-boundary point k = (0.5, 0.5, 0.5)", "conduction_bottom_at": "near k = (0.52, 0.11, 0)", "least_direct_gap_eV": 2.37, "least_direct_gap_at": "near k = (0.52, 0.11, 0)", "band_gap_with_spin_orbit_eV": 2.28, "gap_type_with_spin_orbit": "indirect, but nearly direct", "least_direct_gap_with_spin_orbit_eV": 2.3}, "structure": {"cell": {"a": 8.018, "c": 7.623}, "sites": [["Ag", "4d", 0, 0.5, 0.25], ["Te", "2a", 0, 0, 0], ["I", "8h", 0.1932, 0.3191, 0]], "relaxed_in": "r²SCAN+rVV10", "starting_structure": "a calculated one from the Alexandria database"}, "ground_state": {"method": "r²SCAN+rVV10", "program": "dft", "energy_above_hull_meV_per_atom": 22, "band_gap_eV": 1.71, "band_gap_with_spin_orbit_eV": 1.69, "magnetic_order": "none"}, "run_times": {"this_property": ["HSE06 single point with band energies, 2 runs (7 atoms): 8 s (32 k-points, bands at 1 k-point) and 12 s (3×3×3 k-mesh, bands at 2 k-points) on 16 vCPUs (AMD EPYC).", "HSE06+SOC single point with band energies (7 atoms, 3×3×3 k-mesh, bands at 2 k-points): 1.9 min on 16 vCPUs (Intel Xeon).", "Together these used 35 vCPU-minutes."]}}